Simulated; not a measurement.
{"material": "amorphous SiO₂/largely crystalline HfO₂ with an oxide layer of Ga, at 3.6×10¹⁴ cations/cm²", "family": "thinner and thicker dipole layers between amorphous silica and largely crystalline hafnia", "design": {"dopant": "Ga", "codopant": null, "share": 50, "cations": 4}, "added_cations_1e14_per_cm2": {"Ga": 3.63}, "method": "Learned potentials made this structure. NEP89 quenched the two films, and PET-MAD relaxed them, and then, with every mass set to 25 u, melted the middle of the stack at 5000 K, held it at 3200 K for 4.5 ps, cooled it to 1400 K in 9 ps and then to 100 K, and relaxed it. r²SCAN at 500 eV (PAW, Γ point, dipole correction) then relaxed it for up to 12 steps, towards 0.12 eV/Å. Atoms tagged 0 stayed where the potentials put them, and those tagged 2 moved as one body. The undoped stacks' and crystalline oxides' values were calculated beforehand in the DFT code, with the same PAW files. A threshold shift is the vacuum step of a blank, which is the same stack with a layer of HfO₂, less this stack's. The blank's layer has as many cations as this one. What HSE06 adds to the blank is taken from a blank with eight. No cell was tested for whether bonds still join the silica to the hafnia.", "check_against_measurements": "At this dose the method failed its check. With La, Al and Y, mean shifts from the blank were 0.165 V off, where predicting no shift gives 0.166, though the three came out in the measured order. From the stack with no layer, which wasn't the check's zero, they were 0.05 V off. The measured values were interpolated or scaled from other doses, and the other elements and quantities are unchecked at this one. No measured shift was compared for Ga.", "limits": "There is no silicon channel, gate metal or fixed charge, and the layer was put at the interface by hand. The potentials have no explicit long-range electrostatics. PET-MAD's energies favour large dipoles more than r²SCAN's do, so it probably exaggerates differences between layers. The slab's free faces can set its gap. The melt's height is fixed by an assumed volume for each oxide, which the added thickness mostly repeats.", "note": "This is one small glass. Its step scatters from glass to glass by 0.6 to 1.2 V, depending on the layer, so only the mean of many is a prediction. A state's shares are as the DFT code divides it among the atoms, and another division would give other shares.", "zero_of_the_shifts": "The blank only adds HfO₂ to HfO₂, which should shift nothing, yet its vacuum step lies 0.21 ± 0.05 V from that of the stack with no layer, for an unknown cause. So the zero of these shifts is unsure by about that much, and those from the blank were mostly more negative than the measured ones.", "threshold_shift_of_all_cells_V": {"mean": 0.1, "standard_error": 0.074, "cells": 126, "mean_from_the_stack_with_no_layer": 0.311}, "r2SCAN": {"vacuum_step_hafnia_less_silica_eV": -2.19, "slab_gap_eV": 3.956, "highest_filled_state_shares": {"O": 0.96, "Si": 0.01, "Hf": 0.02, "Ga": 0.01}, "lowest_empty_state_shares": {"O": 0.47, "Si": 0.0, "Hf": 0.5, "Ga": 0.03}, "threshold_shift_V": 1.19, "largest_force_left_eV_per_angstrom": 0.098, "dopants": {"Ga": {"effective_coordination_number": 3.85, "oxygen_bond_angstrom": 1.862, "share_of_its_oxygens_on_Si": 0.44, "share_of_its_oxygens_on_Hf": 0.75}}, "Si_O_Si_bridges": 41, "oxygens_on_one_Si": 15, "O_O_bonds": 0}, "structure_from_the_learned_potentials": {"cell_angstrom": [10.5, 10.5, 28.0], "elements": "O O Si O O O O Si Si O O Si O O O Si O O Si Si Si O O Si O O O Si O O Si Si O O O O O Si Si O O O Si Si O O Si O O Si O O O O O O O O O Si O Si Si O O O O Si Si O O Si O Hf O Hf O Hf Hf O O Hf Hf O O O O Hf O O O O O O O Hf O Hf O Hf O Hf O O Hf O O Hf O O O Hf O Hf O O O O O Hf O O O Hf O O O O Hf Hf O Hf Hf Hf O O O Hf O O O O O Hf Ga O Ga Ga O Ga O O O O", "tags": "0111010001010011100100100000110011000100101011101110101000011010111101111122111211212222112221121111121221112222222211111211121212211212222112221111111111", "positions_angstrom": [[2.293, 9.936, 7.359], [7.591, 0.528, 10.298], [8.373, 9.732, 15.577], [2.832, 4.878, 11.444], [10.026, 10.475, 7.564], [0.397, 5.216, 12.0], [7.614, 9.796, 6.255], [3.198, 8.731, 6.764], [0.568, 2.601, 8.832], [3.556, 1.678, 12.666], [9.346, 1.275, 5.467], [1.957, 1.408, 12.714], [1.461, 1.271, 8.84], [9.196, 4.045, 5.599], [5.942, 2.503, 12.166], [5.244, 5.418, 9.462], [6.598, 9.8, 15.604], [6.15, 9.936, 8.411], [1.002, 10.329, 8.258], [6.149, 4.123, 12.023], [3.392, 6.002, 7.641], [3.493, 7.612, 7.917], [8.379, 7.114, 17.254], [0.441, 7.893, 5.964], [5.853, 1.203, 6.449], [0.282, 7.858, 7.606], [1.754, 5.787, 7.707], [6.083, 5.442, 6.906], [7.473, 4.351, 12.984], [4.908, 0.549, 10.565], [0.398, 6.431, 8.416], [9.341, 2.633, 6.388], [6.134, 4.428, 10.411], [1.296, 2.706, 11.988], [2.081, 8.043, 5.692], [0.166, 2.857, 7.29], [4.703, 9.292, 6.283], [1.4, 4.156, 11.277], [6.062, 10.117, 6.794], [10.09, 9.16, 5.383], [3.542, 7.249, 12.747], [6.029, 2.026, 8.91], [3.94, 5.979, 11.878], [9.2, 10.286, 6.159], [1.049, 9.388, 9.589], [1.154, 3.864, 9.673], [0.684, 9.553, 11.157], [9.614, 5.577, 7.82], [8.819, 6.744, 12.228], [4.958, 1.157, 12.057], [9.731, 2.126, 9.736], [6.267, 6.156, 8.349], [5.04, 5.086, 12.686], [4.55, 5.86, 6.439], [1.752, 10.473, 11.977], [10.116, 6.56, 5.452], [7.469, 5.895, 6.133], [5.995, 3.833, 6.91], [8.076, 2.392, 7.367], [6.179, 0.569, 9.566], [1.714, 8.436, 16.837], [9.087, 5.544, 6.244], [8.979, 1.176, 10.829], [3.85, 4.76, 8.61], [0.561, 8.085, 11.821], [6.986, 6.02, 15.178], [4.612, 6.503, 10.483], [10.282, 6.676, 11.556], [6.465, 2.39, 7.392], [8.672, 1.942, 12.207], [0.036, 6.578, 9.942], [7.279, 6.024, 16.752], [6.494, 3.933, 19.046], [8.214, 3.043, 18.51], [4.81, 0.337, 20.608], [8.302, 1.599, 22.186], [1.211, 7.855, 14.283], [2.975, 10.009, 17.149], [4.758, 7.389, 18.701], [6.548, 2.75, 22.615], [5.534, 10.451, 12.931], [3.088, 7.866, 14.539], [10.049, 4.184, 21.084], [2.937, 8.931, 19.011], [4.81, 5.586, 20.602], [10.056, 0.308, 22.561], [1.299, 0.342, 20.603], [4.804, 6.846, 22.184], [3.098, 6.283, 18.333], [0.376, 6.307, 17.249], [10.058, 7.999, 22.613], [8.306, 8.315, 20.8], [4.807, 8.313, 20.795], [8.638, 0.688, 14.814], [6.175, 1.906, 14.875], [4.803, 1.599, 22.187], [9.529, 3.106, 14.908], [4.921, 2.757, 18.374], [9.798, 10.348, 11.232], [10.416, 7.722, 15.685], [6.604, 8.842, 19.017], [1.3, 1.599, 22.185], [8.222, 9.864, 17.285], [1.299, 3.066, 20.794], [1.302, 6.85, 22.18], [3.682, 9.872, 15.183], [10.188, 9.786, 15.921], [1.355, 7.48, 18.602], [6.559, 0.308, 22.558], [4.802, 3.06, 20.792], [3.052, 5.557, 22.546], [10.055, 9.436, 21.087], [8.298, 5.592, 20.603], [3.051, 4.18, 21.081], [8.3, 3.065, 20.796], [1.294, 5.59, 20.6], [6.848, 1.612, 18.138], [3.029, 3.25, 19.042], [4.492, 3.861, 16.906], [0.009, 1.234, 15.618], [9.81, 2.299, 17.287], [3.053, 7.997, 22.612], [4.449, 0.889, 17.607], [6.206, 10.237, 17.548], [10.16, 8.609, 19.009], [6.553, 5.557, 22.56], [10.104, 3.871, 19.027], [6.553, 7.998, 22.617], [10.082, 4.508, 16.328], [6.558, 9.432, 21.089], [8.31, 0.341, 20.605], [1.217, 2.661, 18.445], [7.838, 2.412, 13.901], [6.551, 4.184, 21.086], [8.133, 4.56, 17.089], [10.05, 2.75, 22.613], [3.053, 0.307, 22.554], [8.304, 6.846, 22.188], [3.052, 2.748, 22.612], [3.275, 6.245, 15.517], [9.749, 5.842, 14.908], [1.305, 8.316, 20.79], [10.049, 5.558, 22.556], [3.056, 9.432, 21.087], [5.318, 0.29, 14.667], [1.577, 1.025, 17.263], [8.207, 6.029, 13.789], [8.423, 8.415, 18.516], [1.517, 3.929, 16.873], [3.135, 5.046, 16.83], [1.375, 1.347, 14.219], [4.722, 8.767, 17.289], [5.988, 6.26, 17.703], [8.624, 8.313, 14.829]]}, "structure_after_r2SCAN": {"cell_angstrom": [10.5, 10.5, 28.0], "elements": "O O Si O O O O Si Si O O Si O O O Si O O Si Si Si O O Si O O O Si O O Si Si O O O O O Si Si O O O Si Si O O Si O O Si O O O O O O O O O Si O Si Si O O O O Si Si O O Si O Hf O Hf O Hf Hf O O Hf Hf O O O O Hf O O O O O O O Hf O Hf O Hf O Hf O O Hf O O Hf O O O Hf O Hf O O O O O Hf O O O Hf O O O O Hf Hf O Hf Hf Hf O O O Hf O O O O O Hf Ga O Ga Ga O Ga O O O O", "tags": "0111010001010011100100100000110011000100101011101110101000011010111101111122111211212222112221121111121221112222222211111211121212211212222112221111111111", "positions_angstrom": [[2.293, 9.936, 7.359], [7.627, 0.522, 10.274], [8.529, 9.619, 15.565], [2.922, 4.817, 11.475], [10.026, 10.475, 7.564], [0.493, 5.203, 12.002], [7.614, 9.796, 6.255], [3.198, 8.731, 6.764], [0.568, 2.601, 8.832], [3.649, 1.632, 12.686], [9.346, 1.275, 5.467], [2.053, 1.373, 12.696], [1.461, 1.271, 8.84], [9.196, 4.045, 5.599], [6.031, 2.462, 12.177], [5.267, 5.391, 9.461], [6.757, 9.716, 15.627], [6.15, 9.936, 8.411], [1.002, 10.329, 8.258], [6.252, 4.077, 12.012], [3.392, 6.002, 7.641], [3.493, 7.612, 7.917], [8.59, 6.959, 17.257], [0.441, 7.893, 5.964], [5.853, 1.203, 6.449], [0.282, 7.858, 7.606], [1.754, 5.787, 7.707], [6.083, 5.442, 6.906], [7.585, 4.29, 12.974], [4.965, 0.512, 10.594], [0.398, 6.431, 8.416], [9.341, 2.633, 6.388], [6.182, 4.398, 10.4], [1.376, 2.679, 12.008], [2.081, 8.043, 5.692], [0.166, 2.857, 7.29], [4.703, 9.292, 6.283], [1.476, 4.124, 11.282], [6.062, 10.117, 6.794], [10.09, 9.16, 5.383], [3.66, 7.18, 12.795], [6.029, 2.026, 8.91], [4.033, 5.916, 11.899], [9.2, 10.286, 6.159], [1.081, 9.371, 9.575], [1.188, 3.842, 9.688], [0.737, 9.531, 11.142], [9.614, 5.577, 7.82], [8.907, 6.7, 12.252], [5.053, 1.118, 12.082], [9.741, 2.128, 9.745], [6.267, 6.156, 8.349], [5.149, 5.034, 12.695], [4.55, 5.86, 6.439], [1.814, 10.459, 11.941], [10.116, 6.56, 5.452], [7.469, 5.895, 6.133], [5.995, 3.833, 6.91], [8.076, 2.392, 7.367], [6.204, 0.568, 9.561], [1.89, 8.305, 16.864], [9.087, 5.544, 6.244], [9.018, 1.138, 10.815], [3.85, 4.76, 8.61], [0.635, 8.071, 11.831], [7.156, 5.86, 15.225], [4.66, 6.47, 10.502], [10.363, 6.656, 11.561], [6.465, 2.39, 7.392], [8.736, 1.87, 12.22], [0.068, 6.568, 9.948], [7.484, 5.858, 16.788], [6.716, 3.73, 19.095], [8.436, 2.872, 18.53], [5.038, 0.026, 20.666], [8.53, 1.288, 22.245], [1.351, 7.694, 14.31], [3.172, 9.862, 17.201], [4.97, 7.221, 18.724], [6.776, 2.439, 22.674], [5.641, 10.419, 12.961], [3.225, 7.748, 14.593], [10.276, 3.874, 21.143], [3.157, 8.719, 19.053], [5.037, 5.276, 20.66], [10.283, -0.002, 22.619], [1.527, 0.032, 20.662], [5.032, 6.536, 22.242], [3.307, 6.104, 18.346], [0.58, 6.154, 17.25], [10.286, 7.689, 22.672], [8.533, 8.004, 20.859], [5.035, 8.003, 20.854], [8.782, 0.587, 14.815], [6.325, 1.838, 14.914], [5.031, 1.288, 22.245], [9.692, 2.99, 14.904], [5.141, 2.595, 18.396], [9.844, 10.314, 11.215], [10.564, 7.604, 15.711], [6.832, 8.648, 19.054], [1.528, 1.289, 22.244], [8.411, 9.688, 17.288], [1.527, 2.756, 20.852], [1.529, 6.539, 22.239], [3.848, 9.747, 15.248], [10.351, 9.667, 15.902], [1.573, 7.3, 18.599], [6.787, -0.002, 22.617], [5.03, 2.75, 20.85], [3.279, 5.246, 22.604], [10.283, 9.126, 21.146], [8.526, 5.282, 20.662], [3.278, 3.869, 21.14], [8.527, 2.755, 20.854], [1.522, 5.279, 20.659], [7.074, 1.44, 18.149], [3.249, 3.074, 19.072], [4.704, 3.69, 16.926], [0.159, 1.112, 15.604], [10.017, 2.183, 17.272], [3.28, 7.686, 22.67], [4.65, 0.722, 17.678], [6.407, 10.068, 17.592], [10.368, 8.411, 19.048], [6.781, 5.246, 22.618], [10.324, 3.637, 19.093], [6.78, 7.688, 22.676], [10.282, 4.379, 16.307], [6.786, 9.122, 21.148], [8.538, 0.031, 20.663], [1.438, 2.509, 18.429], [7.965, 2.357, 13.916], [6.779, 3.873, 21.144], [8.353, 4.411, 17.126], [10.278, 2.44, 22.672], [3.28, -0.003, 22.612], [8.532, 6.536, 22.246], [3.279, 2.438, 22.67], [3.468, 6.117, 15.545], [9.887, 5.727, 14.927], [1.532, 8.006, 20.848], [10.277, 5.248, 22.614], [3.283, 9.122, 21.145], [5.47, 0.225, 14.707], [1.771, 0.87, 17.28], [8.334, 5.973, 13.807], [8.64, 8.256, 18.517], [1.728, 3.785, 16.875], [3.352, 4.881, 16.826], [1.512, 1.267, 14.218], [4.932, 8.599, 17.325], [6.208, 6.077, 17.758], [8.762, 8.189, 14.831]]}, "run_times": ["melt and quench of 2 cells with the learned potential PET-MAD, 64 runs (154 atoms): 1,950 to 4,652 s each on 4 vCPUs (AMD EPYC, Intel Xeon).", "r²SCAN relaxation, 128 runs (154 atoms): 86 to 663 s each on 16 vCPUs (AMD EPYC, Intel Xeon).", "HSE06 single point, 4 runs (154 atoms): 330 to 685 s each on 16 vCPUs (AMD EPYC, Intel Xeon)."]}